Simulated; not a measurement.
{"formula": "Rb2Al2Si3O10", "space_group": "Fdd2", "property": "band gap", "method": {"name": "HSE06, without phonons or spin–orbit coupling, but for the values that name the coupling", "program": "dft"}, "structure": {"cell": {"a": 17.266, "b": 18.605, "c": 6.522}, "sites": [["Rb", "16b", 0.0464, 0.187, 0], ["Al", "16b", 0.04, 0.0933, 0.4887], ["Si", "8a", 0, 0, 0.8714], ["Si", "16b", 0.1022, 0.4668, 0.7471], ["O", "16b", 0.0452, 0.0595, 0.7384], ["O", "16b", 0.0548, 0.4175, 0.9058], ["O", "16b", 0.0599, 0.1861, 0.4813], ["O", "16b", 0.0633, 0.459, 0.5171], ["O", "16b", 0.1033, 0.0501, 0.317]], "relaxed_in": "r²SCAN", "starting_structure": "a calculated one from the Materials Project"}, "values": {"band_gap_eV": 6.52, "gap_type": "direct", "valence_top_at": "Γ", "conduction_bottom_at": "Γ", "least_direct_gap_eV": 6.52, "band_gap_with_spin_orbit_eV": 6.52}, "ground_state": {"method": "r²SCAN", "program": "dft", "energy_above_hull_meV_per_atom": 14, "band_gap_eV": 5.46, "magnetic_order": "none"}, "notes_on_the_results": {"notes": ["Spin–orbit coupling doesn't change the gap in r²SCAN on this structure, and so is taken not to change HSE06's."], "on_the_method": {"known_error": "In our tests on 19 crystals other than halides to which it gave over 6 eV, HSE06 missed the measured gap, mostly an edge of absorption, by 0.65 eV on average, and was usually too narrow."}}, "run_times": {"this_property": ["HSE06 single point with band energies (34 atoms, 12 k-points, bands at 4 k-points): 55 s on 16 vCPUs (AMD EPYC).", "r²SCAN+SOC single point with band energies (34 atoms, 24 k-points, with a search for the band edges over many further k-points): 1.8 min on 16 vCPUs (AMD EPYC).", "Together these used 44 vCPU-minutes.", "Of these, the runs added for a study of the band edges with spin–orbit coupling (methods run: r²SCAN+SOC) used 29 vCPU-minutes.", "A calculation may also rest on runs that weren't added for it."]}}